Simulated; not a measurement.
{"formula": "AgMg2InSe4", "space_group": "I-42m", "property": "point defect", "of": {"defect": "Fe on Mg's site"}, "method": {"name": "r²SCAN+rVV10 supercell at one k-point, searched from several starting structures in PBEsol, corrected for its size, and set against HSE06's band edges", "program": "VASP 6.6.1, with our DFT code for the band edges and the permittivity, and pydefect 0.10.1 for the correction", "known_error": "Twenty-nine levels of Ti to Cu, nearly all in tetrahedral semiconductors, were 0.2 eV from measured ones on average, but both in gaps of over 3.5 eV were 0.8 too high; formation energies were 0.5 eV off for Schottky and Frenkel pairs, nearly all in halides, and a like calculation of neutral oxygen vacancies was 0.8 eV off."}, "notes": ["Charges from +4 to −2 were calculated, in a supercell of 48 atoms whose images lie 11.2 Å apart. There, at one mean-value k-point, away from Γ, VASP relaxed 31 defect structures with PBEsol, and then, with r²SCAN+rVV10, the best at each charge that the defect held. A relaxation stops, often at its first step in the second functional, once it is predicted to gain under 4 meV more in the first or 8 meV in the second, and that gain is counted. One that runs out of steps may have up to 50 meV left. The size correction (after Kumagai and Oba) uses a static permittivity of 8.0 to 8.3 by axis.", "Where Fe has a partly filled d or f shell, its levels are less sure, since r²SCAN misplaces such a shell.", "An electron that might trap itself beside it wasn't sought. Only the nearest neighbours are listed, so longer bonds may be left out.", "The remaining notes are on the crystal's structure and ground state.", "r²SCAN+rVV10 puts Cu's and Ag's filled d levels too high, so such a compound's gap is typically 0.6 to 1.1 eV too narrow, and can close."], "caution": "Some of these results are doubtful; see the notes after them.", "values": {"host_band_gap_eV": 2.21, "stable_charges": [1, 0], "transition_levels": [{"charges": "+1/0", "above_valence_band_eV": 0.93, "below_conduction_band_eV": 1.29}], "formation_energy_with_fermi_level_at_valence_band_top_eV": {"+1": -0.62, "0": 0.31, "-1": 2.76}, "formation_energy_with_fermi_level_in_mid_gap_eV": 0.31, "growth_for_these_energies": {"favours_the_defect": "most", "chemical_potentials_from_elements_at_0_K_eV": {"Fe": -0.23, "Mg": -2.41}, "in_equilibrium_with": ["the phases into which the crystal would decompose, in its place", "solid AgInSe₂ from the Materials Project", "solid FeSe from the Materials Project"]}, "unpaired_electrons": {"+1": 5, "0": 4}, "capture_of_a_carrier": {"charge_before": 1, "captures": "electron", "zero_phonon_line_eV": 1.29, "relaxation_energy_eV": 0.2, "mean_phonon_energy_meV": 26, "huang_rhys_factor": 7.7, "classical_barrier_to_nonradiative_capture_eV": 1.51, "emission_peak_if_radiative_eV": 1.09, "emission_width_at_300_K_eV": 0.25}}, "structure": {"cell": {"a": 6.051, "c": 11.708}, "sites": [["Ag", "2a", 0, 0, 0], ["Mg", "4d", 0, 0.5, 0.25], ["In", "2b", 0, 0, 0.5], ["Se", "8i", 0.2457, 0.2457, 0.371]], "relaxed_in": "r²SCAN+rVV10", "starting_structure": "a calculated one from the Alexandria database"}, "ground_state": {"method": "r²SCAN+rVV10", "program": "our DFT code", "energy_above_hull_meV_per_atom": 17, "magnetic_order": "none"}, "notes_on_the_results": {"notes": ["Aligned by the mean electrostatic potential, HSE06's valence-band top lies 0.37 eV below r²SCAN+rVV10's, and its conduction-band bottom 0.17 eV above r²SCAN+rVV10's, whose gap is 1.67 eV with the supercell's settings. Unless it is said below, a deep level stays put while those edges move, so its depth changes by that edge's shift.", "No negative state was found to be stable in the gap (though the crossing (0/−1) lies only 0.24 eV inside the conduction band).", "At a charge of 0, with four unpaired electrons and 94% of the atoms' spin on one Fe, it has 4 Se at 2.46 Å, where Mg had 4 Se at 2.57 Å. At a charge of +1, with five unpaired electrons and 83% of the atoms' spin on one Fe, it has 4 Se at 2.42 Å, where Mg had 4 Se at 2.57 Å.", "These energies put the crystal 17 meV per atom above its competing phases of other formulas, which is within the functional's error, so it is taken as level with them, which narrows the chemical potentials' range or fixes them.", "At a charge of +1 the defect can capture an electron from the conduction-band bottom, which frees 1.29 eV. The atoms then move, by 1.5 amu^½ Å in mass-weighted distance, and give 0.20 eV to phonons, so the emission peaks at 1.09 eV. Of that relaxation, 0.09 eV is the correction for the cell's size, mostly for the ions' polarisation beyond it. The motion and its forces are only those within the cell. By the forces that set off that motion, the phonons' mean energy is 26 meV, and so the Huang–Rhys factor is 7.7. That makes the band 0.17 eV wide at half its height in the cold, and 0.25 eV at 300 K. The two states' parabolas cross 1.5 eV up, which is the classical barrier to capture without light. Any error in HSE06's gap passes into these energies. Stiff modes rule the phonons' mean energy, so the Huang–Rhys factor is a lower bound. This isn't the light of a transition within Fe's own d or f shells, which wasn't calculated. In our tests in GaN, this method's emission peaks were 0.15 to 0.9 eV too low.", "These numbers aren't settled, and are only for information. With the Fermi level at the valence-band top, the formation energy came out at 0.49 eV at a charge of +2.", "With the Fermi level less than 0.62 eV above the valence-band top its energy is below zero, so it would form until it had pushed the Fermi level back."]}, "run_times": {"this_property": ["Our DFT code, r²SCAN single point, 2 runs (8 atoms): 8 s (75 k-points) and 13 s (200 k-points) on 4 vCPUs (AMD EPYC).", "Our DFT code, r²SCAN single point with band energies, 3 runs (8 atoms): from 8 s (75 k-points, bands at 3 k-points) to 15 s (75 k-points, bands at 49 k-points) on 4 vCPUs (AMD EPYC), summing to 34 s.", "Our DFT code, HSE06 single point (8 atoms, 75 k-points): 34 s on 16 vCPUs (AMD EPYC).", "Our DFT code, r²SCAN DFPT Γ-point phonons, permittivity and Born charges with their ground state (8 atoms, 75 k-points, further k-points of its own for the field's response): 42 s on 16 vCPUs (AMD EPYC).", "pydefect, finite-size charge corrections, 36 runs: 2 to 3 s each on 4 vCPUs, summing to 86 s.", "Its runs, timed or not, include those on the perfect crystal, and any on an element, but not those behind its hull of competing phases."]}}